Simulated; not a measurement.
{"formula": "Li2CdIrF8", "space_group": "Cmmm", "property": "relaxed structure and formation energy", "method": {"name": "r²SCAN", "program": "Our DFT code, and our DFT code for spin–orbit coupling, in r²SCAN's locally collinear form", "known_error": "On oxides and halides in our tests, it missed measured formation enthalpies by 0.07 eV per atom and volumes by 1% on average. Its competing phases and elements may have used any of our builds. Put on one zero, their energies agreed within 0.13 meV per atom in nine of ten, but about one magnetic run in fifty ended in another state."}, "notes": ["A learned potential took the relaxation's first steps, and DFT finished it. No distortion of lower symmetry was looked for, except any that an order of spins or orbitals brings, so the crystal may be unstable against one.", "The values with spin–orbit coupling rest on a further run, with no atom moved and the spins started along c. All the others leave it out. In our tests on six compounds, our DFT code and VASP differed by 0.01 eV per atom on average in the coupling's effect on the formation energy.", "The hull is built from a list of measured and predicted phases of these elements, in the same method. Most of those were relaxed by a learned potential and then loosely by DFT, which in a few left the potential's cell as it was.", "In our tests the cohesive energies of 22 transition metals missed by 0.4 eV per atom on average, and a compound carries its elements' errors in proportion.", "A label such as F1 counts that element's sites, in the structure's order.", "The formation energy is relative to bcc Li, hcp Cd, fcc Ir and F₂ molecules.", "Our list of phases has no other structure of this formula, so none was compared.", "The magnetic orders were compared without spin–orbit coupling, which is strong on Ir, and can change which is lowest.", "r²SCAN can choose the wrong magnetic order, or give one to a crystal that really has none."], "caution": "Some of these results are doubtful; see the notes after them.", "values": {"formation_energy_eV_per_atom": -2.364, "energy_above_hull_meV_per_atom": 59, "cohesive_energy_eV_per_atom": 3.9, "band_gap_eV": 0.48, "gap_is_direct": false, "least_direct_gap_eV": 0.52, "density_g_per_cm3": 5.34, "volume_Å3_per_atom": 12.18, "magnetic_order": "ferromagnetic", "kind_of_order_is_decided_in_this_method": false, "net_moment_μB_per_formula_unit": 1.0, "formation_energy_with_spin_orbit_eV_per_atom": -2.386, "band_gap_with_spin_orbit_eV": 0.79, "dimensions_of_bonding": 3, "is_polar": false, "nearest_neighbours_Å": {"Ir–F": 1.91, "Li–F": 1.93, "Cd–F": 2.11}, "neighbours": {"Li": "6 F (2 at 1.93, 2 at 1.98 and 2 at 2.38 Å) [LiF₆ octahedron, uneven bonds, angles 74 to 103°]", "Cd": "6 F (2 at 2.11 and 4 at 2.31 Å) [CdF₆ octahedron, angles 69 to 111°]", "Ir": "6 F (2 at 1.91 and 4 at 1.96 Å) [IrF₆ octahedron, angles 84 to 96°]", "F1": "2 Li at 1.93 Å and 1 Cd at 2.11 Å", "F2": "1 Ir at 1.91 Å and 2 Li at 2.38 Å", "F3": "1 Ir at 1.96 Å, 1 Li at 1.98 Å and 1 Cd at 2.31 Å"}, "shortest_distances_of_other_pairs_Å": {"Li–Li": 2.95, "Cd–Ir": 3.37, "Li–Cd": 3.56, "Li–Ir": 3.75}, "lowest_mixture_of_other_formulas": [{"formula": "Li2IrF6", "space_group": "P4_2/mnm", "share_of_atoms": 0.75, "formation_energy_eV_per_atom": -2.399, "structure_is_by_analogy": true}, {"formula": "CdF2", "space_group": "Fm-3m", "share_of_atoms": 0.25, "formation_energy_eV_per_atom": -2.495, "structure_is_from": "the Materials Project"}], "energy_above_that_mixture_meV_per_atom": 59}, "structure": {"cell": {"a": 6.471, "b": 6.703, "c": 6.74}, "sites": [["Li", "4k", 0, 0, 0.2188], ["Cd", "2b", 0.5, 0, 0], ["Ir", "2c", 0.5, 0, 0.5], ["F", "4i", 0, 0.1858, 0], ["F", "4j", 0, 0.2144, 0.5], ["F", "8o", 0.2979, 0, 0.2829]], "relaxed_in": "r²SCAN", "before_relaxation": {"source": "a calculated one from the Alexandria database", "space_group": "Cmmm", "cell": {"a": 6.657, "b": 6.817, "c": 6.843}, "sites": [["Li", "4k", 0, 0, 0.2216], ["Cd", "2b", 0.5, 0, 0], ["Ir", "2c", 0.5, 0, 0.5], ["F", "4i", 0, 0.1865, 0], ["F", "4j", 0, 0.2154, 0.5], ["F", "8o", 0.2998, 0, 0.2845]]}}, "notes_on_the_results": {"notes": ["The lowest orders that were compared lie within 1 meV per magnetic atom of each other, so in this method the crystal would order only below about 10 K, if at all, unless other pairs of spins couple more strongly.", "Through its 6 F, Li shares edges with 2 Li, and corners with 4 Cd and 4 Ir. Through its 6 F, Cd shares edges with 2 Ir, and corners with 8 Li. Through its 6 F, Ir shares edges with 2 Cd, and corners with 8 Li.", "The magnetic order is undecided, since the lowest states are too close to rank with confidence.", "The band gap is indirect, from Γ to the zone-boundary point k = (0.5, 0.5, 0). Both edges of the gap belong to the minority spin. The least direct gap within one spin lies at the zone-boundary point k = (0, 0, 0.5). Here k is in the reciprocal axes of the conventional cell.", "Without a U, the gap in r²SCAN of a compound with moments on an open d shell can be several times too narrow.", "Spin–orbit coupling takes its largest spin moment from 0.50 to 0.18 μB.", "The two runs' gaps are 0.82 eV with the coupling and 0.50 eV without it, and the gap that is given adds that change to the ground state's own.", "With spin–orbit coupling, Ir's spin density can point many ways within each atom, and r²SCAN has no unique form for that. The run with it takes the locally collinear form, which follows the spin's direction at each point. The gap and Ir's spin can depend strongly on that choice, and on the code. The projected form, which is our DFT code's default and takes only the spin along one axis, tends to give narrower gaps, and the multicollinear form wider ones. None is known to be the most accurate. We haven't tested this form's energies or densities of states against another code."]}, "run_times": {"relaxation_and_ground_state": ["The learned potential PET-MAD, first guess at the structure, which DFT may not use (12 atoms): 14 s on 4 vCPUs (AMD EPYC).", "Our DFT code, r²SCAN single point, 8 runs (12 atoms): from 11 s (144 k-points, light settings) to 34 s (256 k-points, spin-polarised) on 4 vCPUs (Intel Xeon), summing to 2.4 min.", "Our DFT code, r²SCAN single point, 6 runs (24 atoms, spin-polarised): from 11 s (72 k-points, light settings) to 20 s (128 k-points) on 16 vCPUs (Intel Xeon), summing to 78 s.", "Our DFT code, r²SCAN relaxation (12 atoms, 144 k-points, spin-polarised, 6 steps): 13 s on 16 vCPUs (Intel Xeon).", "Our DFT code, r²SCAN single point with band energies, 2 runs (12 atoms, 256 k-points, spin-polarised): 12 s (bands at 48 k-points) and 14 s (bands at 161 k-points) on 16 vCPUs (Intel Xeon).", "Our DFT code, r²SCAN single point with band energies (12 atoms, 96 k-points, bands at 15 k-points, spin-polarised): 29 s on 4 vCPUs (Intel Xeon).", "Our DFT code, r²SCAN+SOC single point with band energies (12 atoms, 96 k-points, bands at 15 k-points, with a search for the band edges over many further k-points): 3.0 min on 4 vCPUs (Intel Xeon).", "Together these used 56 vCPU-minutes."]}}